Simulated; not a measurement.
{"formula": "Rb3K3HgBr8", "space_group": "R-3m", "property": "effective masses", "method": {"name": "r²SCAN+rVV10 without spin–orbit coupling or phonons, as the bare bands' conductivity masses, averaged over each edge's carriers at 300 K", "program": "The DFT code and BoltzTraP2 26.3.1", "known_error": "We have no test on bands as narrow as its holes', whose masses depend strongly on the functional, and whose real carriers often hop as small polarons, while in our tests the electrons' masses of 12 semiconductors were 8% off HSE06's."}, "notes": ["A carrier's mass is the harmonic mean over directions.", "The distance to the next band is the least at one k-point, among the states within 0.1 eV of the edge.", "Spin–orbit coupling on its heavy atoms can change the masses markedly.", "Coordinates of k are in the reciprocal axes of the conventional cell.", "The remaining notes are on the crystal's structure and ground state.", "The gap of a halide in r²SCAN+rVV10 is typically 25 to 35% too narrow, by our tests."], "values": {"electron_mass_mₑ": 0.77, "electron_masses_by_direction_mₑ": {"in the ab plane": 0.75, "along c": 0.82}, "electron_density_of_states_mass_mₑ": 0.73, "effective_density_of_conduction_states_at_300_K_per_cm3": 1.6e+19, "conduction_bottom_at": "Γ", "distance_to_the_next_conduction_band_eV": 2.48, "hole_mass_mₑ": 9.7, "hole_masses_by_direction_mₑ": {"in the ab plane": 8.3, "along c": 14}, "hole_density_of_states_mass_mₑ": 13, "effective_density_of_valence_states_at_300_K_per_cm3": 1.1e+21, "valence_top_at": "zone-boundary point k = (0, 0.5, 1)", "distance_to_the_next_valence_band_eV": 0.0}, "structure": {"cell": {"a": 9.265, "c": 23.424}, "sites": [["Rb", "9d", 0.5, 0, 0.5], ["K", "9e", 0.5, 0, 0], ["Hg", "3a", 0, 0, 0], ["Br", "6c", 0, 0, 0.2545], ["Br", "18h", 0.1468, 0.8532, 0.0695]], "relaxed_in": "r²SCAN+rVV10", "starting_structure": "a calculated one from the Alexandria database"}, "ground_state": {"method": "r²SCAN+rVV10", "program": "dft", "energy_above_hull_meV_per_atom": 35, "magnetic_order": "none"}, "run_times": {"this_property": ["r²SCAN+rVV10 single point with band energies, 5 runs (15 atoms, 16 k-points): from 14 s (bands at 16 k-points) to 48 s (bands at 320 k-points) on 16 vCPUs (Intel Xeon), summing to 2.2 min.", "BoltzTraP2, band interpolation and Boltzmann transport (15 atoms, 6 bands, 165 irreducible k-points): 2 s on 4 vCPUs (AMD EPYC).", "Together these used 36 vCPU-minutes."]}}